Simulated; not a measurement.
{"formula": "Ag2In2GeSe6", "space_group": "Cc", "property": "relaxed structure and ground state", "method": {"name": "r²SCAN", "program": "dft", "in_general": "The crystal is relaxed with density functional theory in a plane-wave PAW code, using r²SCAN, a meta-GGA functional, with spin. DFT starts from a learned potential's guess (PET-MAD or PET-OMat) where that lies near the starting structure, and from the starting structure too where the guess goes far. A few collinear magnetic orders are tried wherever a moment survives, and the relaxation keeps the starting symmetry unless such an order lowers it. All this is at 0 K, for perfectly ordered crystals, without zero-point energy, spin–orbit coupling, a Hubbard U or long-range dispersion forces."}, "structure": {"cell": {"a": 12.874, "b": 7.593, "c": 12.825, "beta": 109.46}, "sites": [["Ag", "4a", 0, 0.0918, 0], ["Ag", "4a", 0.2012, 0.2892, 0.6598], ["In", "4a", 0.0186, 0.4071, 0.3063], ["In", "4a", 0.3405, 0.0637, 0.0046], ["Ge", "4a", 0.2721, 0.2334, 0.2477], ["Se", "4a", 0.011, 0.2598, 0.4891], ["Se", "4a", 0.1967, 0.0121, 0.8051], ["Se", "4a", 0.1979, 0.2612, 0.0556], ["Se", "4a", 0.2236, 0.4843, 0.3285], ["Se", "4a", 0.3922, 0.2304, 0.6185], ["Se", "4a", 0.4637, 0.2441, 0.2969]], "relaxed_in": "r²SCAN", "starting_structure": "a measured one from the Crystallography Open Database", "before_relaxation": {"space_group": "Cc", "cell": {"a": 12.692, "b": 7.492, "c": 12.644, "beta": 109.5}, "sites": [["Ag", "4a", 0, 0.089, 0], ["Ag", "4a", 0.2027, 0.2947, 0.6597], ["In", "4a", 0.0205, 0.408, 0.3071], ["In", "4a", 0.3399, 0.0632, 0.0055], ["Ge", "4a", 0.2725, 0.2355, 0.2483], ["Se", "4a", 0.0091, 0.2639, 0.4894], ["Se", "4a", 0.1941, 0.0089, 0.8058], ["Se", "4a", 0.1966, 0.2661, 0.0553], ["Se", "4a", 0.2254, 0.4864, 0.3328], ["Se", "4a", 0.3925, 0.23, 0.62], ["Se", "4a", 0.4647, 0.2465, 0.294]]}}, "values": {"volume_Å3_per_atom": 26.87, "density_g_per_cm3": 5.57, "formation_energy_eV_per_atom": -0.473, "cohesive_energy_eV_per_atom": 3.16, "band_gap_eV": 0.85, "least_direct_gap_eV": 0.85, "magnetic_order": "none"}, "measured": ["Measured at an unlisted temperature: a = 12.692 Å, b = 7.492 Å, c = 12.644 Å and β = 109.50° (Krykhovets et al., Journal of Alloys and Compounds, 1999; COD 1509808). The relaxed volume is 4.3% larger. In the measured cell, the relaxed fractional coordinates put every atom within 0.06 Å of its measured place."], "notes_on_the_results": {"notes": ["Relaxed Ag₂In₂GeSe₆: space group Cc, 22 atoms in the primitive cell, 26.87 Å³ per atom, 5.57 g/cm³", "Neighbours: Ag1 and Ag2 have 4 Se at 2.68 to 2.82 Å [AgSe₄, with angles of 83 to 125°]. In1 and In2 have 4 Se at 2.62 to 2.65 Å [InSe₄, with angles of 90 to 119°]. Ge has 4 Se (1 at 2.33, 2 at 2.34 and 1 at 2.35 Å) [GeSe₄ tetrahedron, angles 105 to 117°]. Se1 and Se5 have 2 In at 2.63 to 2.64 Å and 2 Ag at 2.68 to 2.73 Å. Se2, Se3, Se4 and Se6 have 1 Ge at 2.33 to 2.35 Å, 1 In at 2.62 to 2.65 Å and 1 Ag at 2.70 to 2.82 Å. The shortest In–Ge distance is 3.74 Å, Ag–Ge 3.81 Å, In–In 3.96 Å and Ag–Ag 3.97 Å.", "Formation energy: −0.473 eV per atom, from fcc Ag (space group Fm-3m), tetragonal In (space group I4/mmm), Ge (space group Fd-3m) and trigonal Se (space group P3_121).", "Magnetism: no moments survive from a start with parallel spins.", "Band gap (r²SCAN): 0.85 eV, direct, at Γ."]}, "run_times": {"this_calculation": ["The learned potential PET-MAD, first guess at the structure, which DFT may not use (22 atoms): 12 s on 4 vCPUs (Intel Xeon).", "r²SCAN single point (22 atoms, 18 k-points, spin-polarised): 99 s on 4 vCPUs (Intel Xeon).", "r²SCAN single point, 2 runs (22 atoms): 33 s (64 k-points) and 38 s (120 k-points) on 16 vCPUs.", "r²SCAN relaxation (22 atoms, 32 k-points, 5 steps): 29 s on 16 vCPUs (AMD EPYC).", "r²SCAN single point with band energies, 2 runs (22 atoms, 48 k-points): 20 s (bands at 5 k-points) and 52 s (bands at 86 k-points) on 16 vCPUs (AMD EPYC).", "Together these used 53 vCPU-minutes."]}}